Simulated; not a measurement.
{"formula": "CuZnBr3", "space_group": "C2/m", "property": "band gap", "method": {"name": "HSE06, without phonons or spin–orbit coupling, but for the values that name the coupling", "program": "dft", "known_error": "In our tests on 80 compounds of Cu or Ag, HSE06 missed the measured gap by 0.35 eV on average, and was usually too narrow."}, "notes": ["Coordinates of k are in the reciprocal axes of the conventional cell.", "The remaining notes are on the crystal's structure and ground state.", "r²SCAN binds monovalent Cu in halides too weakly against divalent Cu and the metal, by 0.3 to 0.5 eV for each Cu atom in our tests against measurement. So it makes the real CuCl, CuBr and CuI unstable, and halides with less Cu too stable."], "structure": {"cell": {"a": 12.989, "b": 3.869, "c": 10.543, "beta": 95.85}, "sites": [["Cu", "4i", 0.1884, 0, 0.3272], ["Zn", "4i", 0.4193, 0, 0.216], ["Br", "4i", 0.1346, 0, 0.9127], ["Br", "4i", 0.3591, 0, 0.4219], ["Br", "4i", 0.3914, 0, 0.7725]], "relaxed_in": "r²SCAN+rVV10", "starting_structure": "a calculated one from the Alexandria database"}, "values": {"band_gap_eV": 2.94, "gap_type": "indirect", "valence_top_at": "zone-boundary point k = (1, 0, 0)", "conduction_bottom_at": "Γ", "least_direct_gap_eV": 3.01, "least_direct_gap_at": "Γ", "band_gap_with_spin_orbit_eV": 2.93}, "ground_state": {"method": "r²SCAN+rVV10", "program": "dft", "energy_above_hull_meV_per_atom": 63, "band_gap_eV": 1.68, "magnetic_order": "none"}, "notes_on_the_results": {"notes": ["The gap with spin–orbit coupling is HSE06's, less the 0.01 eV that the coupling takes from the gap in r²SCAN on this structure."]}, "run_times": {"this_property": ["HSE06 single point (10 atoms, 48 k-points): 8 s on 16 vCPUs (AMD EPYC).", "r²SCAN single point, 2 runs (10 atoms): 5 s (40 k-points) and 9 s (160 k-points) on 4 vCPUs (AMD EPYC).", "r²SCAN single point with band energies (10 atoms, 40 k-points, bands at 98 k-points): 9 s on 16 vCPUs (Intel Xeon).", "r²SCAN single point with band energies (10 atoms, 40 k-points, bands at 20 k-points): 7 s on 4 vCPUs (AMD EPYC).", "r²SCAN+SOC single point with band energies (10 atoms, 40 k-points, with a search for the band edges over many further k-points): 16 s on 16 vCPUs (Intel Xeon).", "Together these used 10 vCPU-minutes.", "Of these, the runs added for a study of the band edges with spin–orbit coupling (methods run: r²SCAN, r²SCAN+SOC) used 8.1 vCPU-minutes.", "A calculation may also rest on runs that weren't added for it."]}}